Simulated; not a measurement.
{"material": "amorphous Ga₀.₉Zr₀.₁O₁.₅₅ on GaSb", "family": "amorphous insulators on silicon, germanium and other cubic channels", "design": {"channel": "GaSb", "host": "Ga", "guest": "Zr", "share": 0.1, "nitrogen": 0}, "what": "one periodic stack of amorphous Ga₀.₉Zr₀.₁O₁.₅₅ and GaSb(001), with two interfaces", "formula": "Ga112Zr7O122Sb40", "method": "A stack is periodic, with two abrupt interfaces on GaSb(001), and has no native oxide, interlayer, hydrogen or fixed charge. Both of the channel's faces end in Ga. The insulator has just enough extra anions to take the electrons of the faces' cut bonds. The insulator was melted and quenched between the faces by the learned potential PET-MAD, with every mass set to 25 u, under restraints that keep the channel whole, its back bonds free of anions, the anions apart and the film unpolarised. Then r²SCAN relaxed it for up to about eight steps at one k-point, with the channel's inner planes held, and lined up the two sides by the potentials at their atoms. The insulator's edges are medians over 6 cells of the glass alone, which PET-MAD quenched and r²SCAN relaxed. They are from PBE0 with 1/ε∞ of exact exchange, in one snapshot of PET-MAD's zero-point and 300 K vibrations. The channel's edges are HSE06's at r²SCAN's lattice, with the valence edge raised as spin–orbit coupling raises r²SCAN's. The code is our DFT code, but for the channel's lattice and spin–orbit shift and the glass's ε∞, which are VASP's.", "check_against_measurements": {"summary": "This method failed its check, against internal photoemission from one group on 12 channels and photoemission from seven groups on silicon. Between channels, a change in the insulator's conduction edge over the channel's valence edge was 0.68 eV off (root mean square), where 0.5 was allowed and predicting no change gives 0.70. A change of insulator was 0.69 eV off for electrons, against 0.64, and 0.87 for holes, against 0.92. Without silica, both were about twice as far off as predicting no change. Against internal photoemission, the conduction edges of insulators other than silica lay 0.5 eV too low on silicon, on average, and 0.5 eV too high on germanium. Barriers for holes were 0.7 eV too high on average, and Al₂O₃'s and HfO₂'s on silicon 0.9 to 2.3 eV too high. Nine of the alloy channels weren't compared, SiGe among them. The channel's gap, which the barrier for electrons subtracts, is unchecked, as are the density, the permittivity and the bonds.", "properties": {}}, "caveats": ["The potential feels no long-range field, and it sets where the ions near the interface end up, and so the interface's dipole. Melting eight pairs again in r²SCAN moved their mean barriers by up to 0.7 eV, and the standard errors leave that out.", "A stack has a gap if r²SCAN gives it over 0.3 eV at its one k-point. The others are averaged in, and the mean is unsound if they are the majority.", "By our own rule, a cell is partly crystallised if its cations' strongest Bragg peak is over half a perfect crystal's. Glassy ones have 0.15 to 0.4 of it, and some lie between.", "The hybrid's gaps of these glasses can miss those of real films by about 2 eV either way. Silica's is 9.9 eV against a measured 8.9 (Afanas'ev and Stesmans, 2000)."], "this_stack": {"electron_barrier_ev": 0.456, "hole_barrier_ev": 3.949, "r2scan_gap_at_one_k_point_ev": 0.803}, "mean_of_all_stacks": {"electron_barrier_ev": 0.39, "hole_barrier_ev": 4.018, "percent_with_a_gap": 100.0}, "partly_crystallised": false, "strongest_bragg_peak_of_the_cations": 0.136, "mean_atom_of_the_channel_faces": {"bonds_to_insulator_anions": 2.062, "bonds_to_insulator_cations": 0.312, "bonds_along_the_face": 0.0, "share_with_under_four_bonds": 0.0}, "largest_force_left_ev_angstrom": 0.141, "quench_ps": 14.4, "structure_from_learned_potential": {"lattice_angstrom": [[12.272, 0.0, 0.0], [0.0, 12.272, 0.0], [0.0, 0.0, 34.838]], "sites_fractional": [["Ga", 0.987, 0.0069, 0.4555], ["Ga", 0.2137, 0.2215, 0.4408], ["Ga", 0.0006, 0.4988, 0.444], ["Ga", 0.2643, 0.7862, 0.4354], ["Ga", 0.4807, 0.974, 0.444], ["Ga", 0.7759, 0.2934, 0.4336], ["Ga", 0.5032, 0.488, 0.4428], ["Ga", 0.7864, 0.8036, 0.4445], ["Sb", 0.1286, 0.3796, 0.3977], ["Sb", 0.3708, 0.1205, 0.3996], ["Sb", 0.1166, 0.8949, 0.3979], ["Sb", 0.3775, 0.6259, 0.4007], ["Sb", 0.6233, 0.383, 0.3916], ["Sb", 0.8771, 0.1266, 0.4007], ["Sb", 0.627, 0.8785, 0.3976], ["Sb", 0.8787, 0.6372, 0.4016], ["Ga", 0.0002, 0.2514, 0.3545], ["Ga", 0.25, 0.0015, 0.3526], ["Ga", 0.0039, 0.7542, 0.3549], ["Ga", 0.2532, 0.5018, 0.3536], ["Ga", 0.4949, 0.2446, 0.3532], ["Ga", 0.75, 0.0054, 0.3542], ["Ga", 0.5051, 0.7506, 0.3541], ["Ga", 0.76, 0.5121, 0.3531], ["Sb", 0.125, 0.125, 0.3082], ["Sb", 0.375, 0.375, 0.3082], ["Sb", 0.125, 0.625, 0.3082], ["Sb", 0.375, 0.875, 0.3082], ["Sb", 0.625, 0.125, 0.3082], ["Sb", 0.875, 0.375, 0.3082], ["Sb", 0.625, 0.625, 0.3082], ["Sb", 0.875, 0.875, 0.3082], ["Ga", 0.0, 0.0, 0.2642], ["Ga", 0.25, 0.25, 0.2642], ["Ga", 0.0, 0.5, 0.2642], ["Ga", 0.25, 0.75, 0.2642], ["Ga", 0.5, 0.0, 0.2642], ["Ga", 0.75, 0.25, 0.2642], ["Ga", 0.5, 0.5, 0.2642], ["Ga", 0.75, 0.75, 0.2642], ["Sb", 0.125, 0.375, 0.2202], ["Sb", 0.375, 0.125, 0.2202], ["Sb", 0.125, 0.875, 0.2202], ["Sb", 0.375, 0.625, 0.2202], ["Sb", 0.625, 0.375, 0.2202], ["Sb", 0.875, 0.125, 0.2202], ["Sb", 0.625, 0.875, 0.2202], ["Sb", 0.875, 0.625, 0.2202], ["Ga", 0.0, 0.25, 0.1761], ["Ga", 0.25, 0.0, 0.1761], ["Ga", 0.0, 0.75, 0.1761], ["Ga", 0.25, 0.5, 0.1761], ["Ga", 0.5, 0.25, 0.1761], ["Ga", 0.75, 0.0, 0.1761], ["Ga", 0.5, 0.75, 0.1761], ["Ga", 0.75, 0.5, 0.1761], ["Sb", 0.125, 0.125, 0.1321], ["Sb", 0.375, 0.375, 0.1321], ["Sb", 0.125, 0.625, 0.1321], ["Sb", 0.375, 0.875, 0.1321], ["Sb", 0.625, 0.125, 0.1321], ["Sb", 0.875, 0.375, 0.1321], ["Sb", 0.625, 0.625, 0.1321], ["Sb", 0.875, 0.875, 0.1321], ["Ga", 0.0043, 0.9975, 0.0872], ["Ga", 0.2573, 0.2454, 0.0861], ["Ga", 0.9992, 0.4995, 0.0875], ["Ga", 0.2554, 0.7454, 0.0888], ["Ga", 0.5032, 0.9952, 0.0891], ["Ga", 0.7563, 0.2442, 0.0892], ["Ga", 0.5024, 0.4944, 0.0843], ["Ga", 0.7501, 0.7471, 0.0869], ["Sb", 0.1352, 0.3841, 0.0437], ["Sb", 0.3852, 0.1134, 0.0436], ["Sb", 0.1422, 0.879, 0.0464], ["Sb", 0.3687, 0.6247, 0.0401], ["Sb", 0.6376, 0.3607, 0.044], ["Sb", 0.8806, 0.1251, 0.0419], ["Sb", 0.6229, 0.8738, 0.0433], ["Sb", 0.8657, 0.6133, 0.0426], ["Ga", 0.998, 0.2723, 0.0023], ["Ga", 0.2799, 0.9816, 0.9956], ["Ga", 0.0135, 0.7406, 0.013], ["Ga", 0.2051, 0.5453, 0.9942], ["Ga", 0.5277, 0.2205, 0.9996], ["Ga", 0.7276, 0.0208, 0.0013], ["Ga", 0.4844, 0.7648, 0.9976], ["Ga", 0.7767, 0.454, 0.9953], ["O", 0.0121, 0.3455, 0.639], ["O", 0.4587, 0.6949, 0.678], ["Ga", 0.8623, 0.1182, 0.8047], ["O", 0.1061, 0.7187, 0.7858], ["Ga", 0.4237, 0.7942, 0.6378], ["O", 0.7262, 0.1973, 0.8186], ["O", 0.4759, 0.3718, 0.4804], ["O", 0.3285, 0.8555, 0.8766], ["O", 0.743, 0.7424, 0.8551], ["O", 0.0034, 0.0268, 0.5109], ["O", 0.9305, 0.6076, 0.8425], ["O", 0.5704, 0.027, 0.5797], ["O", 0.3733, 0.865, 0.9754], ["Ga", 0.0632, 0.7336, 0.9343], ["Zr", 0.2796, 0.134, 0.677], ["O", 0.6157, 0.5265, 0.4792], ["O", 0.836, 0.3291, 0.9058], ["Ga", 0.9721, 0.4633, 0.8479], ["Zr", 0.509, 0.4039, 0.864], ["Ga", 0.6617, 0.703, 0.5932], ["Zr", 0.7586, 0.9705, 0.7459], ["Ga", 0.8709, 0.3504, 0.5028], ["Ga", 0.2339, 0.057, 0.5738], ["O", 0.7099, 0.5908, 0.7933], ["O", 0.1567, 0.1811, 0.5587], ["Ga", 0.3856, 0.646, 0.5492], ["O", 0.898, 0.3844, 0.4529], ["Ga", 0.5073, 0.3018, 0.5762], ["Ga", 0.2667, 0.9323, 0.7307], ["Ga", 0.3744, 0.2994, 0.5112], ["O", 0.4456, 0.116, 0.674], ["O", 0.7996, 0.4762, 0.6557], ["O", 0.6422, 0.0028, 0.7112], ["Ga", 0.0445, 0.2455, 0.6805], ["Ga", 0.0848, 0.2605, 0.5997], ["O", 0.7646, 0.0867, 0.5485], ["Zr", 0.4878, 0.8811, 0.8614], ["Ga", 0.721, 0.6153, 0.6634], ["Ga", 0.9031, 0.9047, 0.9347], ["O", 0.7246, 0.266, 0.6818], ["O", 0.924, 0.5513, 0.5985], ["O", 0.1162, 0.6211, 0.5591], ["Ga", 0.8539, 0.6723, 0.8819], ["Ga", 0.7839, 0.833, 0.8159], ["O", 0.114, 0.8994, 0.8416], ["O", 0.1584, 0.203, 0.6445], ["Ga", 0.8579, 0.1862, 0.5656], ["Ga", 0.6707, 0.6849, 0.7521], ["O", 0.2818, 0.7539, 0.7369], ["O", 0.6125, 0.5672, 0.8874], ["O", 0.607, 0.5135, 0.692], ["O", 0.783, 0.7163, 0.6263], ["Ga", 0.4629, 0.5386, 0.6827], ["O", 0.4208, 0.2771, 0.8519], ["Ga", 0.0123, 0.5071, 0.5546], ["O", 0.9117, 0.3862, 0.9801], ["O", 0.366, 0.8792, 0.4617], ["Ga", 0.4415, 0.5556, 0.779], ["Ga", 0.1691, 0.6259, 0.5079], ["Ga", 0.7894, 0.2715, 0.8597], ["O", 0.0546, 0.5321, 0.494], ["O", 0.5063, 0.7046, 0.5247], ["O", 0.7033, 0.7652, 0.4844], ["O", 0.2379, 0.4789, 0.947], ["Ga", 0.65, 0.0297, 0.9267], ["O", 0.1711, 0.5026, 0.7376], ["O", 0.0459, 0.4351, 0.8942], ["O", 0.2843, 0.2711, 0.9175], ["Ga", 0.0168, 0.4819, 0.7271], ["O", 0.0165, 0.5576, 0.6829], ["O", 0.1202, 0.4021, 0.5721], ["Ga", 0.3564, 0.3762, 0.9447], ["Ga", 0.4272, 0.7541, 0.7256], ["O", 0.1374, 0.6565, 0.8891], ["Ga", 0.2583, 0.466, 0.5671], ["O", 0.3758, 0.6687, 0.9196], ["Ga", 0.3067, 0.8672, 0.5122], ["O", 0.696, 0.1129, 0.8877], ["O", 0.519, 0.5123, 0.8202], ["O", 0.3469, 0.4675, 0.6629], ["O", 0.1071, 0.1465, 0.7202], ["O", 0.1285, 0.9629, 0.5927], ["O", 0.2132, 0.0569, 0.9585], ["O", 0.1762, 0.8316, 0.9258], ["Zr", 0.0388, 0.0598, 0.8599], ["Ga", 0.0796, 0.1623, 0.5127], ["Ga", 0.2098, 0.6419, 0.7603], ["O", 0.493, 0.9267, 0.6465], ["Ga", 0.2117, 0.4385, 0.8084], ["O", 0.9007, 0.8871, 0.4559], ["Ga", 0.7088, 0.4092, 0.6949], ["Ga", 0.844, 0.2436, 0.7187], ["Ga", 0.2747, 0.2684, 0.862], ["O", 0.239, 0.9715, 0.6782], ["Zr", 0.9279, 0.773, 0.6003], ["O", 0.9512, 0.2455, 0.5269], ["O", 0.297, 0.5443, 0.5197], ["O", 0.5162, 0.676, 0.7578], ["O", 0.4219, 0.9036, 0.7275], ["O", 0.3029, 0.0841, 0.7392], ["O", 0.1661, 0.1583, 0.8756], ["Ga", 0.9763, 0.6529, 0.7957], ["O", 0.2065, 0.7525, 0.4839], ["O", 0.7808, 0.3027, 0.5952], ["O", 0.5319, 0.0046, 0.8295], ["O", 0.7675, 0.3787, 0.7425], ["O", 0.7024, 0.823, 0.7713], ["O", 0.2967, 0.5652, 0.7961], ["O", 0.0974, 0.6462, 0.9782], ["O", 0.4739, 0.2032, 0.536], ["Ga", 0.1844, 0.8028, 0.872], ["O", 0.9915, 0.0267, 0.8039], ["O", 0.8716, 0.4546, 0.5394], ["O", 0.979, 0.8276, 0.9715], ["O", 0.9772, 0.3349, 0.7194], ["Ga", 0.2195, 0.2018, 0.7554], ["O", 0.3329, 0.0929, 0.6107], ["O", 0.6122, 0.3979, 0.5562], ["O", 0.9013, 0.9398, 0.7278], ["Ga", 0.7292, 0.4568, 0.9092], ["O", 0.6198, 0.1069, 0.9743], ["O", 0.9854, 0.8047, 0.5491], ["Ga", 0.0497, 0.8812, 0.7918], ["O", 0.504, 0.7426, 0.5966], ["O", 0.772, 0.9616, 0.9529], ["O", 0.3707, 0.3634, 0.5618], ["O", 0.6779, 0.4532, 0.9578], ["O", 0.2487, 0.2631, 0.4902], ["O", 0.5642, 0.6801, 0.9661], ["O", 0.0775, 0.7616, 0.6236], ["O", 0.9219, 0.7984, 0.7998], ["O", 0.8729, 0.9252, 0.6057], ["Ga", 0.0661, 0.9261, 0.5431], ["O", 0.0271, 0.9694, 0.6628], ["O", 0.7669, 0.9871, 0.8119], ["O", 0.2545, 0.4275, 0.8607], ["O", 0.9233, 0.1496, 0.6822], ["Ga", 0.026, 0.0131, 0.7142], ["Ga", 0.9619, 0.359, 0.9294], ["Ga", 0.5052, 0.9901, 0.6955], ["Ga", 0.7046, 0.2165, 0.6317], ["Ga", 0.285, 0.4318, 0.7086], ["O", 0.2117, 0.977, 0.5267], ["Ga", 0.7309, 0.9851, 0.5851], ["O", 0.6602, 0.3595, 0.8729], ["O", 0.7127, 0.6119, 0.5523], ["O", 0.1222, 0.9274, 0.7474], ["O", 0.9384, 0.7777, 0.9043], ["Ga", 0.2054, 0.7048, 0.5952], ["O", 0.9733, 0.0057, 0.9061], ["O", 0.0528, 0.2484, 0.9511], ["Ga", 0.5087, 0.6034, 0.9265], ["O", 0.4207, 0.313, 0.9843], ["O", 0.2646, 0.2848, 0.7126], ["O", 0.4315, 0.9352, 0.536], ["O", 0.3144, 0.5866, 0.5938], ["O", 0.5572, 0.0469, 0.48], ["O", 0.4545, 0.456, 0.9162], ["Ga", 0.6139, 0.3887, 0.5033], ["O", 0.7565, 0.0771, 0.6301], ["Ga", 0.4805, 0.0717, 0.6205], ["O", 0.5552, 0.2241, 0.6175], ["Ga", 0.6445, 0.6522, 0.5068], ["Ga", 0.8032, 0.4698, 0.783], ["O", 0.227, 0.2848, 0.8004], ["O", 0.0724, 0.4803, 0.8093], ["O", 0.2921, 0.7656, 0.5526], ["O", 0.6768, 0.8438, 0.5685], ["O", 0.6418, 0.5645, 0.6188], ["Ga", 0.6536, 0.0795, 0.8389], ["O", 0.5292, 0.7461, 0.8373], ["O", 0.8223, 0.1338, 0.7538], ["O", 0.9239, 0.1803, 0.8487], ["O", 0.9666, 0.1528, 0.6], ["Ga", 0.9553, 0.4823, 0.6455], ["Ga", 0.3265, 0.8026, 0.9299], ["O", 0.7298, 0.3036, 0.4878], ["Ga", 0.1494, 0.8962, 0.6408], ["O", 0.0926, 0.1445, 0.4601], ["O", 0.8499, 0.3956, 0.8268], ["Ga", 0.5301, 0.8399, 0.555], ["Ga", 0.6254, 0.6347, 0.8391], ["O", 0.7379, 0.6888, 0.7072], ["O", 0.5579, 0.9237, 0.9096], ["O", 0.4098, 0.4918, 0.733], ["O", 0.8431, 0.5522, 0.9105], ["Ga", 0.526, 0.0623, 0.5294], ["O", 0.9198, 0.5512, 0.7613], ["Ga", 0.9148, 0.0507, 0.6373], ["Ga", 0.1821, 0.5128, 0.8974], ["O", 0.2757, 0.7981, 0.6315], ["Zr", 0.7559, 0.4746, 0.5871], ["Ga", 0.1775, 0.1744, 0.932]]}, "structure_after_r2scan": {"lattice_angstrom": [[12.272, 0.0, 0.0], [0.0, 12.272, 0.0], [0.0, 0.0, 34.838]], "sites_fractional": [["Ga", 0.9806, 0.0062, 0.4527], ["Ga", 0.2081, 0.2209, 0.4392], ["Ga", 0.9949, 0.4964, 0.4421], ["Ga", 0.262, 0.7845, 0.4336], ["Ga", 0.4761, 0.974, 0.4424], ["Ga", 0.7683, 0.2944, 0.4315], ["Ga", 0.4977, 0.4887, 0.4404], ["Ga", 0.7812, 0.8027, 0.4433], ["Sb", 0.1256, 0.3794, 0.397], ["Sb", 0.3663, 0.1206, 0.3996], ["Sb", 0.1148, 0.8952, 0.3974], ["Sb", 0.3742, 0.6264, 0.3997], ["Sb", 0.6188, 0.385, 0.3898], ["Sb", 0.8705, 0.1283, 0.4002], ["Sb", 0.6237, 0.8792, 0.3972], ["Sb", 0.876, 0.6378, 0.4015], ["Ga", 0.9979, 0.2498, 0.354], ["Ga", 0.249, 0.0006, 0.3519], ["Ga", 0.003, 0.7532, 0.3544], ["Ga", 0.2518, 0.5006, 0.3528], ["Ga", 0.4926, 0.2426, 0.3528], ["Ga", 0.7479, 0.004, 0.3534], ["Ga", 0.5045, 0.75, 0.3534], ["Ga", 0.7599, 0.5126, 0.3525], ["Sb", 0.125, 0.125, 0.3082], ["Sb", 0.375, 0.375, 0.3082], ["Sb", 0.125, 0.625, 0.3082], ["Sb", 0.375, 0.875, 0.3082], ["Sb", 0.625, 0.125, 0.3082], ["Sb", 0.875, 0.375, 0.3082], ["Sb", 0.625, 0.625, 0.3082], ["Sb", 0.875, 0.875, 0.3082], ["Ga", 0.0, 0.0, 0.2642], ["Ga", 0.25, 0.25, 0.2642], ["Ga", 0.0, 0.5, 0.2642], ["Ga", 0.25, 0.75, 0.2642], ["Ga", 0.5, 0.0, 0.2642], ["Ga", 0.75, 0.25, 0.2642], ["Ga", 0.5, 0.5, 0.2642], ["Ga", 0.75, 0.75, 0.2642], ["Sb", 0.125, 0.375, 0.2202], ["Sb", 0.375, 0.125, 0.2202], ["Sb", 0.125, 0.875, 0.2202], ["Sb", 0.375, 0.625, 0.2202], ["Sb", 0.625, 0.375, 0.2202], ["Sb", 0.875, 0.125, 0.2202], ["Sb", 0.625, 0.875, 0.2202], ["Sb", 0.875, 0.625, 0.2202], ["Ga", 0.0, 0.25, 0.1761], ["Ga", 0.25, 0.0, 0.1761], ["Ga", 0.0, 0.75, 0.1761], ["Ga", 0.25, 0.5, 0.1761], ["Ga", 0.5, 0.25, 0.1761], ["Ga", 0.75, 0.0, 0.1761], ["Ga", 0.5, 0.75, 0.1761], ["Ga", 0.75, 0.5, 0.1761], ["Sb", 0.125, 0.125, 0.1321], ["Sb", 0.375, 0.375, 0.1321], ["Sb", 0.125, 0.625, 0.1321], ["Sb", 0.375, 0.875, 0.1321], ["Sb", 0.625, 0.125, 0.1321], ["Sb", 0.875, 0.375, 0.1321], ["Sb", 0.625, 0.625, 0.1321], ["Sb", 0.875, 0.875, 0.1321], ["Ga", 0.0028, 0.9987, 0.0872], ["Ga", 0.2569, 0.2461, 0.0859], ["Ga", 0.998, 0.5001, 0.0875], ["Ga", 0.2549, 0.7463, 0.0887], ["Ga", 0.5025, 0.9955, 0.0889], ["Ga", 0.7544, 0.2458, 0.0888], ["Ga", 0.5008, 0.4952, 0.0842], ["Ga", 0.7488, 0.7476, 0.0866], ["Sb", 0.1323, 0.3838, 0.0426], ["Sb", 0.3811, 0.1113, 0.0428], ["Sb", 0.1401, 0.8791, 0.0459], ["Sb", 0.366, 0.6245, 0.039], ["Sb", 0.634, 0.361, 0.0428], ["Sb", 0.8764, 0.1239, 0.0409], ["Sb", 0.6197, 0.8724, 0.0422], ["Sb", 0.8636, 0.6129, 0.0417], ["Ga", 0.9921, 0.2723, 0.0024], ["Ga", 0.2746, 0.9783, 0.9949], ["Ga", 0.0103, 0.7419, 0.0129], ["Ga", 0.1994, 0.5447, 0.9938], ["Ga", 0.5223, 0.2191, 0.9997], ["Ga", 0.7223, 0.0209, 0.0006], ["Ga", 0.4807, 0.7649, 0.9965], ["Ga", 0.7728, 0.4556, 0.9948], ["O", 0.0024, 0.3454, 0.6362], ["O", 0.4488, 0.6934, 0.6751], ["Ga", 0.8539, 0.1153, 0.8026], ["O", 0.0972, 0.7184, 0.7819], ["Ga", 0.4153, 0.7928, 0.635], ["O", 0.7182, 0.1944, 0.8164], ["O", 0.4682, 0.3727, 0.4781], ["O", 0.3207, 0.8559, 0.8744], ["O", 0.7323, 0.7444, 0.8524], ["O", 0.9956, 0.0267, 0.5087], ["O", 0.9227, 0.619, 0.8395], ["O", 0.5639, 0.0326, 0.5782], ["O", 0.3683, 0.8637, 0.9737], ["Ga", 0.0574, 0.7329, 0.9342], ["Zr", 0.2702, 0.1341, 0.6743], ["O", 0.6106, 0.5253, 0.4768], ["O", 0.8283, 0.3217, 0.9047], ["Ga", 0.9512, 0.4745, 0.8514], ["Zr", 0.4994, 0.4023, 0.8625], ["Ga", 0.6521, 0.7027, 0.5906], ["Zr", 0.7498, 0.9694, 0.7432], ["Ga", 0.8628, 0.3504, 0.5006], ["Ga", 0.2242, 0.0564, 0.5714], ["O", 0.6988, 0.588, 0.7912], ["O", 0.1465, 0.1802, 0.5566], ["Ga", 0.3782, 0.6453, 0.5481], ["O", 0.8919, 0.3828, 0.4508], ["Ga", 0.4992, 0.3022, 0.574], ["Ga", 0.257, 0.9331, 0.7281], ["Ga", 0.367, 0.3007, 0.5091], ["O", 0.4362, 0.1138, 0.6714], ["O", 0.7874, 0.4731, 0.6524], ["O", 0.6335, 0.9993, 0.7082], ["Ga", 0.0343, 0.245, 0.6778], ["Ga", 0.075, 0.2603, 0.597], ["O", 0.7587, 0.0822, 0.5458], ["Zr", 0.4799, 0.8801, 0.8597], ["Ga", 0.7092, 0.612, 0.6603], ["Ga", 0.897, 0.903, 0.9348], ["O", 0.716, 0.2645, 0.6793], ["O", 0.9146, 0.553, 0.5957], ["O", 0.1071, 0.624, 0.5568], ["Ga", 0.8429, 0.6755, 0.8794], ["Ga", 0.7757, 0.8311, 0.8127], ["O", 0.1052, 0.8959, 0.8397], ["O", 0.1489, 0.2031, 0.6421], ["Ga", 0.8492, 0.1842, 0.5629], ["Ga", 0.6594, 0.6823, 0.7503], ["O", 0.2725, 0.7507, 0.7341], ["O", 0.6052, 0.5644, 0.8846], ["O", 0.5935, 0.5066, 0.688], ["O", 0.7719, 0.7157, 0.6243], ["Ga", 0.4506, 0.5371, 0.6798], ["O", 0.4093, 0.2765, 0.8505], ["Ga", 0.0038, 0.5092, 0.5514], ["O", 0.9052, 0.3831, 0.9786], ["O", 0.3607, 0.8788, 0.4602], ["Ga", 0.4277, 0.5534, 0.7772], ["Ga", 0.1619, 0.6261, 0.506], ["Ga", 0.7804, 0.2662, 0.8585], ["O", 0.0475, 0.5309, 0.4929], ["O", 0.4975, 0.7022, 0.5215], ["O", 0.6953, 0.7672, 0.483], ["O", 0.2323, 0.4802, 0.9459], ["Ga", 0.6446, 0.03, 0.9256], ["O", 0.1561, 0.5044, 0.7328], ["O", 0.0373, 0.4333, 0.8943], ["O", 0.2765, 0.2711, 0.9177], ["Ga", 0.0024, 0.4827, 0.7234], ["O", 0.997, 0.56, 0.6797], ["O", 0.1111, 0.4031, 0.5698], ["Ga", 0.35, 0.3774, 0.9444], ["Ga", 0.4173, 0.7519, 0.723], ["O", 0.1289, 0.6552, 0.888], ["Ga", 0.2501, 0.465, 0.5655], ["O", 0.3717, 0.6704, 0.9153], ["Ga", 0.2986, 0.8668, 0.5102], ["O", 0.6897, 0.1105, 0.8853], ["O", 0.5063, 0.5095, 0.8179], ["O", 0.334, 0.4662, 0.6601], ["O", 0.0967, 0.1468, 0.7176], ["O", 0.1191, 0.9623, 0.5905], ["O", 0.2142, 0.0526, 0.9559], ["O", 0.1703, 0.83, 0.9243], ["Zr", 0.0316, 0.0577, 0.8584], ["Ga", 0.0708, 0.1626, 0.5102], ["Ga", 0.1994, 0.639, 0.7571], ["O", 0.4838, 0.9249, 0.6438], ["Ga", 0.1933, 0.4367, 0.8084], ["O", 0.8998, 0.8822, 0.4534], ["Ga", 0.6982, 0.4067, 0.6928], ["Ga", 0.834, 0.2419, 0.7163], ["Ga", 0.2652, 0.2687, 0.8632], ["O", 0.2293, 0.9718, 0.6757], ["Zr", 0.9187, 0.771, 0.599], ["O", 0.9428, 0.2454, 0.5249], ["O", 0.2893, 0.544, 0.5184], ["O", 0.5048, 0.673, 0.7554], ["O", 0.4112, 0.9018, 0.7242], ["O", 0.2922, 0.0847, 0.7365], ["O", 0.1575, 0.1578, 0.8749], ["Ga", 0.9691, 0.6515, 0.7923], ["O", 0.2001, 0.752, 0.4818], ["O", 0.7716, 0.3014, 0.592], ["O", 0.5235, 0.0023, 0.8268], ["O", 0.759, 0.3785, 0.7403], ["O", 0.6941, 0.8205, 0.768], ["O", 0.2818, 0.5597, 0.7933], ["O", 0.092, 0.6458, 0.9777], ["O", 0.4689, 0.205, 0.5332], ["Ga", 0.1771, 0.8012, 0.8709], ["O", 0.9833, 0.0246, 0.8019], ["O", 0.8622, 0.4551, 0.5371], ["O", 0.9785, 0.8303, 0.9709], ["O", 0.9664, 0.3348, 0.716], ["Ga", 0.2087, 0.2032, 0.7526], ["O", 0.3236, 0.0932, 0.6081], ["O", 0.6038, 0.3987, 0.5538], ["O", 0.8912, 0.9394, 0.7238], ["Ga", 0.7218, 0.4501, 0.9066], ["O", 0.6151, 0.1063, 0.9729], ["O", 0.9739, 0.8055, 0.548], ["Ga", 0.0415, 0.8802, 0.7897], ["O", 0.4928, 0.7399, 0.5933], ["O", 0.7662, 0.9619, 0.9517], ["O", 0.3629, 0.3637, 0.5599], ["O", 0.6786, 0.4625, 0.9554], ["O", 0.2413, 0.2618, 0.4889], ["O", 0.5581, 0.685, 0.9627], ["O", 0.069, 0.7608, 0.6218], ["O", 0.9125, 0.7984, 0.795], ["O", 0.8618, 0.9232, 0.6045], ["Ga", 0.0555, 0.9262, 0.5412], ["O", 0.0186, 0.97, 0.6603], ["O", 0.7578, 0.9846, 0.809], ["O", 0.2421, 0.425, 0.8597], ["O", 0.9137, 0.1491, 0.6797], ["Ga", 0.0167, 0.0128, 0.7117], ["Ga", 0.955, 0.3511, 0.9285], ["Ga", 0.4962, 0.9883, 0.6927], ["Ga", 0.6951, 0.2169, 0.629], ["Ga", 0.2719, 0.432, 0.706], ["O", 0.203, 0.9754, 0.5248], ["Ga", 0.7213, 0.9839, 0.583], ["O", 0.6495, 0.3537, 0.8714], ["O", 0.7038, 0.6121, 0.5498], ["O", 0.113, 0.9274, 0.7449], ["O", 0.9263, 0.7727, 0.9055], ["Ga", 0.1967, 0.7047, 0.5932], ["O", 0.9667, 0.0004, 0.9038], ["O", 0.046, 0.2429, 0.9506], ["Ga", 0.503, 0.6035, 0.9244], ["O", 0.4204, 0.3152, 0.9826], ["O", 0.255, 0.2846, 0.7096], ["O", 0.4239, 0.9359, 0.5344], ["O", 0.3045, 0.586, 0.5921], ["O", 0.5554, 0.0418, 0.479], ["O", 0.4465, 0.4562, 0.9142], ["Ga", 0.6058, 0.3876, 0.5008], ["O", 0.7472, 0.0778, 0.6276], ["Ga", 0.4707, 0.0711, 0.6182], ["O", 0.5458, 0.2272, 0.6159], ["Ga", 0.6378, 0.6513, 0.5039], ["Ga", 0.7949, 0.4679, 0.7818], ["O", 0.2124, 0.2867, 0.7967], ["O", 0.0557, 0.4831, 0.8109], ["O", 0.2851, 0.7649, 0.5507], ["O", 0.6644, 0.8442, 0.5667], ["O", 0.6311, 0.5645, 0.6156], ["Ga", 0.6448, 0.0768, 0.8369], ["O", 0.5197, 0.7457, 0.8341], ["O", 0.8139, 0.1324, 0.7515], ["O", 0.9148, 0.1759, 0.8468], ["O", 0.9571, 0.1518, 0.5979], ["Ga", 0.9426, 0.4811, 0.642], ["Ga", 0.3213, 0.8022, 0.9284], ["O", 0.7224, 0.3035, 0.4859], ["Ga", 0.1402, 0.8954, 0.6386], ["O", 0.0856, 0.1453, 0.4578], ["O", 0.8386, 0.3973, 0.8262], ["Ga", 0.5204, 0.8355, 0.5509], ["Ga", 0.6144, 0.6334, 0.837], ["O", 0.7214, 0.6838, 0.7044], ["O", 0.5525, 0.925, 0.907], ["O", 0.3955, 0.4947, 0.7302], ["O", 0.8406, 0.538, 0.8982], ["Ga", 0.5199, 0.063, 0.5276], ["O", 0.9086, 0.5505, 0.7585], ["Ga", 0.9047, 0.0498, 0.635], ["Ga", 0.1721, 0.5114, 0.8971], ["O", 0.2675, 0.799, 0.6288], ["Zr", 0.7455, 0.4731, 0.5838], ["Ga", 0.1711, 0.1715, 0.932]]}, "definitions": "The barrier for holes is the channel's valence edge less the insulator's, and that for electrons is the insulator's conduction edge less the channel's. By our own rule, the glass's valence edge passes over one filled level for every 20 anions, which in oxides usually puts it 0.2 to 0.7 eV under the highest, and with nitrogen can put it further. Its conduction edge passes over up to as many empty levels that are spread over fewer than ten atoms.", "run_times": ["r²SCAN and HSE06 on the channel's crystal in our DFT code (8 atoms): 64 s on 16 vCPUs (AMD EPYC).", "melt, quench and vibrations of the glass with PET-MAD, 6 runs (120 atoms): 2,066 to 2,532 s each on 4 vCPUs (AMD EPYC).", "r²SCAN relaxation of the glass in our DFT code, 6 runs (120 atoms): 149 to 357 s each on 16 vCPUs (AMD EPYC, Intel Xeon).", "levels of the glass in our DFT code, once with HSE06 and twice with dielectric-dependent PBE0, 6 runs (120 atoms): 392 to 522 s each on 16 vCPUs (AMD EPYC).", "melt and quench of the insulator on the channel with PET-MAD, 10 runs (281 atoms): 713 to 1,673 s each on 16 vCPUs (AMD EPYC, Intel Xeon).", "r²SCAN relaxation of the stack in our DFT code, 10 runs (281 atoms): 298 to 769 s each on 16 vCPUs (AMD EPYC, Intel Xeon)."]}